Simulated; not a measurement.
{"formula": "SrCo2Ge2", "space_group": "I4/mmm", "property": "vacancy", "of": {"defect": "Sr vacancy", "charge": 0}, "method": {"name": "r²SCAN supercell, relaxed in a fixed cell", "program": "dft", "known_error": "In 25 pure metals the vacancy's energy was 0.3 eV from the measured one on average and up to 1.1 eV off; no alloy or metallic compound was checked, and of magnetic compounds only two oxides, whose O vacancies were 0.3 and 0.9 eV too high."}, "notes": ["It is in an antiferromagnetic supercell of 60 atoms that repeats every 10.7 Å.", "In the compound the chemical potential of Sr is at most its element's, and wherever it is lower, the vacancy costs less by as much.", "The remaining notes are on the crystal's structure and ground state.", "r²SCAN can give a metal moments that are too large, or that the real one lacks, and can choose the wrong order."], "caution": "The crystal's structure or ground state is in some doubt; see the notes after the results.", "values": {"formation_energy_with_its_atom_put_in_its_element_eV": 3.69, "the_same_with_no_atom_moved_eV": 3.75, "element_as": "fcc Sr (space group Fm-3m, ferromagnetic in r²SCAN, unlike the real metal; the moments lower that metal by about 8 meV per Sr atom)", "change_of_net_moment_muB": 0.0}, "structure": {"cell": {"a": 4.095, "c": 10.686}, "sites": [["Sr", "2a", 0, 0, 0], ["Co", "4d", 0, 0.5, 0.25], ["Ge", "4e", 0, 0, 0.3599]], "relaxed_in": "r²SCAN", "starting_structure": "a calculated one from the Materials Project"}, "ground_state": {"method": "r²SCAN", "program": "dft", "energy_above_hull_meV_per_atom": 0, "magnetic_order": "antiferromagnetic"}, "notes_on_the_results": {"notes": ["Relaxing moves the nearest atoms: 10 Ge by 0.04 Å inwards on average; 8 Co by under 0.01 Å.", "A learned potential (PET-OMat) gave DFT its first guess, and found no other low minimum by pushing the atoms around this vacancy.", "The remaining notes are on the crystal's structure and ground state.", "In its magnetic order, a distortion strains the crystal by up to 0.3%, which is averaged out in the structure that is given."]}, "run_times": {"this_property": ["The learned potential PET-OMat, relaxations of a supercell with a vacancy (59 atoms, 1 defect position): 34 s on 16 vCPUs (Intel Xeon).", "r²SCAN relaxation in a fixed cell, 2 runs (16 k-points, spin-polarised, 4 steps): 79 s (60 atoms) and 91 s (59 atoms) on 16 vCPUs (AMD EPYC).", "r²SCAN single point, 3 runs (spin-polarised): from 34 s (10 atoms, 864 k-points) to 4.5 min (59 atoms, 144 k-points) on 16 vCPUs (AMD EPYC), summing to 6.1 min.", "r²SCAN single point (10 atoms, 96 k-points, spin-polarised): 17 s on 4 vCPUs (AMD EPYC).", "Together these used 2.6 vCPU-hours.", "Its runs, timed or not, include those on the perfect crystal, but not any shared ones behind its element's energy."]}}